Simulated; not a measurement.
{"formula": "C24H40O6", "space_group": "P-1", "property": "orbital make-up of the electronic states", "method": {"name": "r²SCAN+rVV10, with Löwdin's projections of the states", "program": "our DFT code", "known_error": "In our tests on 61 crystals, our DFT code and VASP agreed within 0.05 eV on a centre and 1 point on a share nine times in ten, but another choice of orbitals often changes a share by 10 to 60% of itself, and typically moves a centre by 0.1 eV, or by 0.3 for an early metal's d and 0.7 for a metal's p."}, "notes": ["Our DFT code projects the states on free atoms' orbitals, made orthogonal by Löwdin's method, and our own script averages over energy, so counts and shares are approximate.", "A shell's centre is the mean energy of the middle 80% of its filled states, over all its element's atoms, and its marks are the means around their 10% and 90% points. Its count includes its share of the bonds, so a formally empty shell has one too.", "What a shell has below the lowest energy that is counted, as in the 2s bands of N, O and F, is left out, so its count can be short.", "Energies are from the valence-band top, and states are counted down to −12 eV. A shell may have gaps between its marks, so its centre is a mean and needn't be a level. Weight in a distant band can pull a mark far out, and the centre too.", "The shares of the highest filled and the lowest empty state are means over any states that are degenerate with them. Those within 0.3 eV can differ, since a flatter band nearby can outweigh that state.", "The rest of the states lies in shells that aren't named, such as most elements' outer s, or in no orbital, as between the atoms.", "The remaining notes are on the crystal's structure and ground state.", "In a crystal of molecules, the gap in r²SCAN+rVV10 was typically 35 to 45% narrower than by G₀W₀ in our tests."], "values": {"filled_shells": {"C 2p": {"electrons_per_atom": 2.9, "centre_eV": -4.33, "lower_mark_eV": -8.4, "upper_mark_eV": -1.7}, "H 1s": {"electrons_per_atom": 0.7, "centre_eV": -4.73, "lower_mark_eV": -10.0, "upper_mark_eV": -2.1}, "O 2p": {"electrons_per_atom": 4.6, "centre_eV": -3.84, "lower_mark_eV": -8.3, "upper_mark_eV": -0.9}}, "shares_within_0.3_eV_of_the_valence_band_top_percent": {"C 2p": 89, "O 2p": 6, "H 1s": 3, "the rest": 2}, "shares_within_0.3_eV_of_the_conduction_band_bottom_percent": {"C 2p": 56, "O 2p": 33, "H 1s": 3, "the rest": 8}, "shares_of_the_highest_filled_state_percent": {"C 2p": 85, "O 2p": 10, "H 1s": 3, "the rest": 1}, "shares_of_the_lowest_empty_state_percent": {"C 2p": 49, "O 2p": 26, "H 1s": 11, "the rest": 14}}, "structure": {"cell": {"a": 6.842, "b": 8.743, "c": 10.224, "alpha": 97.28, "beta": 98.84, "gamma": 104.47}, "sites": [["C", "2i", -0.0236, 0.2371, 0.1461], ["C", "2i", 0.0476, 0.4915, 0.7473], ["C", "2i", 0.064, 0.33, 0.4005], ["C", "2i", 0.0697, 0.3812, 0.2638], ["C", "2i", 0.1245, 0.2493, 0.0464], ["C", "2i", 0.2709, 0.4194, 0.0874], ["C", "2i", 0.2958, 0.9476, 0.3626], ["C", "2i", 0.2964, 0.4453, 0.2418], ["C", "2i", 0.3912, 0.6187, 0.3107], ["C", "2i", 0.4474, 0.8943, 0.287], ["C", "2i", 0.4652, 0.4424, 0.0344], ["C", "2i", 0.4804, 0.9766, 0.1681], ["H", "2i", 0.0184, 0.612, 0.3331], ["H", "2i", -0.0447, 0.1237, 0.1835], ["H", "2i", 0.0486, 0.4486, 0.8428], ["H", "2i", 0.0458, 0.2273, 0.9415], ["H", "2i", 0.0962, 0.7083, 0.5873], ["H", "2i", 0.1757, 0.7582, 0.9017], ["H", "2i", 0.1461, 0.429, 0.4822], ["H", "2i", 0.1315, 0.2306, 0.4107], ["H", "2i", 0.1492, 0.9299, 0.2945], ["H", "2i", 0.2072, 0.5423, 0.7389], ["H", "2i", 0.214, 0.1626, 0.0565], ["H", "2i", 0.1914, 0.5054, 0.0533], ["H", "2i", 0.269, 0.8807, 0.4442], ["H", "2i", 0.3565, 0.075, 0.4047], ["H", "2i", 0.3351, 0.9501, 0.0967], ["H", "2i", 0.4084, 0.064, 0.8831], ["H", "2i", 0.4072, 0.0913, 0.6449], ["H", "2i", 0.4518, 0.3754, 0.389], ["H", "2i", 0.4474, 0.6436, 0.9468], ["H", "2i", 0.465, 0.8938, 0.7988], ["O", "2i", 0.3664, 0.7232, 0.2307], ["O", "2i", 0.4226, 0.3515, 0.2913], ["O", "2i", 0.4782, 0.6564, 0.428]], "relaxed_in": "r²SCAN+rVV10", "starting_structure": "a measured one from the Crystallography Open Database"}, "ground_state": {"method": "r²SCAN+rVV10", "program": "our DFT code", "energy_above_hull_meV_per_atom": 116, "magnetic_order": "none"}, "notes_on_the_results": {"notes": ["The remaining notes are on the crystal's structure and ground state.", "Its volume ends 6% smaller than in the measured structure from which it began. The calculation leaves out thermal and zero-point expansion."]}, "run_times": {"this_property": ["Our DFT code, r²SCAN+rVV10 single point with density of states (70 atoms, 36 k-points, 378-point k-mesh for the density of states): 2.5 min on 16 vCPUs (AMD EPYC)."]}}